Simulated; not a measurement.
{"formula": "Ti4AuInN2", "space_group": "P-6m2", "property": "electric field gradients and quadrupole couplings", "method": {"name": "r²SCAN", "program": "dft", "known_error": "These runs use's own PAW data, which differ from the ground state's."}, "notes": ["The gradients are for atoms at rest. Vzz is the tensor's principal value of largest size. A coupling is the size of eQVzz/h, for the isotope's tabulated quadrupole moment Q (Stone, IAEA, INDC(NDS)-0833, 2021). A site's number counts its element's sites in the structure's order.", "Spin–orbit coupling is left out, which can move the gradients at and beside Au and In. In our tests it moved some heavy elements' by next to nothing, and Bi's in Bi₂Se₃ by over half."], "caution": "Some of these results are doubtful; see the notes after them.", "structure": {"cell": {"a": 3.057, "c": 13.673}, "sites": [["Ti", "2g", 0, 0, 0.3251], ["Ti", "2h", "1/3", "2/3", 0.1627], ["Au", "1a", 0, 0, 0], ["In", "1d", "1/3", "2/3", 0.5], ["N", "2i", "2/3", "1/3", 0.244]], "relaxed_in": "r²SCAN", "starting_structure": "a calculated one from the Open Quantum Materials Database"}, "values": {"sites": {"Ti1": {"Vzz_1e21_V_per_m2": 1.95, "asymmetry": 0.0, "isotope": "49Ti", "quadrupole_coupling_size_MHz": 11.7, "highest_NQR_line_MHz": 2.5}, "Ti2": {"Vzz_1e21_V_per_m2": 1.68, "asymmetry": 0.0, "isotope": "49Ti", "quadrupole_coupling_size_MHz": 10.0, "highest_NQR_line_MHz": 2.15}, "Au": {"Vzz_1e21_V_per_m2": -38.1, "asymmetry": 0.0, "Vzz_axis": "along c", "isotope": "197Au", "quadrupole_coupling_size_MHz": 504, "highest_NQR_line_MHz": 252}, "In": {"Vzz_1e21_V_per_m2": -22.6, "asymmetry": 0.0, "isotope": "115In", "quadrupole_coupling_size_MHz": 421, "highest_NQR_line_MHz": 70.2}, "N": {"Vzz_1e21_V_per_m2": -0.26, "asymmetry": 0.0, "isotope": "14N", "quadrupole_coupling_size_MHz": 0.129, "highest_NQR_line_MHz": 0.097}}}, "ground_state": {"method": "r²SCAN", "program": "dft", "energy_above_hull_meV_per_atom": 18, "magnetic_order": "none"}, "notes_on_the_results": {"notes": ["By Löwdin's projections in the DFT code, Au's d orbitals hold 9.59 electrons, and dxy + dx²−y² − (dxz + dyz)/2 − dz² is +0.08, with z along the axis of Vzz. These counts move charge from anions to cations, so they compare only between sites with like neighbours, and to about 0.03 electron. A positive imbalance makes Vzz more positive, but uneven p orbitals, which aren't counted, often outweigh it.", "The gradient at Au is less sure than the known error says. Those of linear gold(I) were 11 to 38% too small, and those of square-planar gold(III) up to 1.9 mm/s off, most of all where the measured one is near zero.", "At Ti1, Ti2, In and N, a coarser mesh of k-points may change the gradient by up to a quarter, or by 0.04 × 10²¹ V/m² where it is small."]}, "run_times": {"this_property": ["r²SCAN single point with electric field gradients (8 atoms, 4,374 k-points): 88 s on 4 vCPUs (Intel Xeon).", "r²SCAN single point with electric field gradients on a coarser k-mesh as a check (8 atoms, 2,205 k-points): 26 s on 4 vCPUs (Intel Xeon).", "r²SCAN single point (8 atoms, 1,024 k-points): 29 s on 4 vCPUs (AMD EPYC).", "Together these used 9.5 vCPU-minutes."]}}